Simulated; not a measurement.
{"formula": "MnInSn2Se5", "space_group": "Cmc2_1", "property": "Bader charges", "method": {"name": "r²SCAN+rVV10, with Bader's analysis of the density", "program": "our DFT code", "known_error": "In our tests on over 100 crystals, our DFT code's and VASP's mean charges of an element differed by 0.01 e in the median, and by about 0.3 e at most, in perchlorates, where our DFT code's match a calculation with all the electrons."}, "notes": ["Sites are numbered by element in the order of the structure's list, and are given only where an element's atoms differ by 0.05 e or more.", "A Bader charge is not an oxidation state: in a salt it's usually smaller, and in an alloy it also counts how the atoms share the space.", "Our own script averages the atoms' charges, and gives any maximum of the density on a bond between two like atoms of a non-metal or metalloid to those atoms.", "Electrons between the atoms, as in an electride, count as an atom's unless the density has a maximum there.", "The values leave out spin–orbit coupling.", "The remaining notes are on the crystal's structure and ground state.", "Without a U, r²SCAN+rVV10 can turn an insulating sulfide or selenide with moments into a metal, as r²SCAN did GaV₄S₈ in our tests, though most such metals had no gap in HSE06 either.", "r²SCAN+rVV10 can give a metal moments that are too large, or that the real one lacks, and can choose the wrong order."], "structure": {"cell": {"a": 3.887, "b": 19.198, "c": 12.752}, "sites": [["Mn", "4a", 0, 0.2254, 0], ["In", "4a", 0, 0.4279, 0.4377], ["Sn", "4a", 0, 0.0987, 0.2608], ["Sn", "4a", 0, 0.1367, 0.6375], ["Se", "4a", 0, 0.0354, 0.0564], ["Se", "4a", 0, 0.2846, 0.6318], ["Se", "4a", 0, 0.3002, 0.3717], ["Se", "4a", 0, 0.3592, 0.9887], ["Se", "4a", 0, 0.4966, 0.2643]], "relaxed_in": "r²SCAN+rVV10", "starting_structure": "a calculated one from the Alexandria database"}, "values": {"mean_charges_e": {"Mn": 1.15, "In": 1.11, "Sn": 0.94, "Se": -0.83}, "charges_of_unlike_sites_e": {"Se1": -0.8, "Se2": -0.85, "Se3": -0.79, "Se4": -0.89, "Se5": -0.81}, "mean_basin_volumes_Å3": {"Mn": 12.7, "In": 19.2, "Sn": 25.9, "Se": 30.8}}, "ground_state": {"method": "r²SCAN+rVV10", "program": "our DFT code", "energy_above_hull_meV_per_atom": 69, "magnetic_order": "ferromagnetic"}, "run_times": {"this_property": ["Our DFT code, r²SCAN+rVV10 single point with Bader charges (18 atoms, 240 k-points, spin-polarised): 2.8 min on 16 vCPUs (AMD EPYC)."]}}